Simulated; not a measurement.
{"material": "amorphous SiO₂/largely crystalline HfO₂ with an oxide layer of 50% La and 50% U", "family": "dipole layers between amorphous silica and largely crystalline hafnia", "design": {"dopant": "U", "codopant": "La", "share": 50}, "added_cations_1e14_per_cm2": {"La": 3.63, "U": 3.63}, "method": "Learned potentials made this structure. NEP89 quenched the two films, and PET-MAD relaxed them, and then, with every mass set to 25 u, melted the middle of the stack at 5000 K, held it at 3200 K for 4.5 ps, cooled it to 1400 K in 9 ps and then to 100 K, and relaxed it. r²SCAN at 500 eV (PAW, Γ point, dipole correction) then relaxed it for up to 12 steps, towards 0.12 eV/Å. Atoms tagged 0 stayed where the potentials put them, and those tagged 2 moved as one body. The undoped stacks' and crystalline oxides' values were calculated beforehand in the DFT code, with the same PAW files. A threshold shift is the vacuum step of a blank, which is the same stack with a layer of HfO₂, less this stack's.", "check_against_measurements": "This method missed its check: for six elements, differences between mean shifts were 0.32 V off, where 0.25 was allowed and predicting no change gives 0.44. That supports a large change's direction, and not its size. The other quantities are unchecked. No measured shift was compared for U.", "limits": "There is no silicon channel, gate metal or fixed charge, and the layer was put at the interface by hand. The potentials have no explicit long-range electrostatics. PET-MAD's energies favour large dipoles more than r²SCAN's do, so it probably exaggerates differences between layers. The slab's free faces can set its gap. The melt's height is fixed by an assumed volume for each oxide, which the added thickness mostly repeats.", "note": "This is one small glass. Its step scatters from glass to glass by 0.6 to 1.2 V, depending on the layer, so only the mean of many is a prediction. A state's shares are as the DFT code divides it among the atoms, and another division would give other shares.", "zero_of_the_shifts": "The blank only adds HfO₂ to HfO₂, which should shift nothing, yet its vacuum step lies 0.26 ± 0.05 V from that of the stack with no layer, for an unknown cause. So the zero of these shifts is unsure by about that much, and those from the blank were mostly more negative than the measured ones.", "threshold_shift_of_all_cells_V": {"mean": -0.339, "standard_error": 0.064, "cells": 125, "mean_from_the_stack_with_no_layer": -0.081}, "r2SCAN": {"vacuum_step_hafnia_less_silica_eV": -1.3, "slab_gap_eV": 1.775, "highest_filled_state_shares": {"Si": 0.0, "O": 0.91, "Hf": 0.03, "U": 0.06, "La": 0.01}, "lowest_empty_state_shares": {"Si": 0.0, "O": 0.09, "Hf": 0.0, "U": 0.91, "La": 0.0}, "threshold_shift_V": -0.18, "largest_force_left_eV_per_angstrom": 0.078, "dopants": {"La": {"effective_coordination_number": 5.66, "oxygen_bond_angstrom": 2.432, "share_of_its_oxygens_on_Si": 0.27, "share_of_its_oxygens_on_Hf": 0.5}, "U": {"effective_coordination_number": 5.06, "oxygen_bond_angstrom": 2.048, "share_of_its_oxygens_on_Si": 0.17, "share_of_its_oxygens_on_Hf": 0.61}}, "Si_O_Si_bridges": 43, "oxygens_on_one_Si": 10, "O_O_bonds": 0}, "structure_from_the_learned_potentials": {"cell_angstrom": [10.5, 10.5, 30.0], "elements": "Si O Si O O O O O O Si O O Si O O O Si O O O Si O O O Si O O O O O Si O Si Si Si Si Si Si O O O O O Si Si O O O Si O O Si O Si Si O O Si O Si O O O O Si O O O O O Si O O Hf O O O O O O O O Hf Hf O Hf O O Hf O O O O O O O O O Hf Hf Hf Hf Hf Hf Hf O Hf O O O O O Hf Hf Hf Hf O O O Hf O O O Hf O O O Hf O O O O O Hf Hf O O O O Hf O Hf O O O O O U La La O O La U O O O O O O La O U O O O O O O U", "tags": "00101001100001000111111100000101000011100011011011010110011001000110111021122122111211212121211222121211122111121121221122221122221212211212122111111111111111111111111111", "positions_angstrom": [[4.132, 8.754, 5.903], [2.688, 8.373, 5.201], [1.126, 1.305, 12.238], [7.721, 10.191, 6.264], [7.968, 7.434, 9.971], [3.812, 10.216, 6.511], [1.936, 1.716, 6.021], [4.188, 2.58, 10.272], [4.111, 8.791, 12.253], [5.612, 3.394, 6.615], [0.353, 2.418, 8.111], [10.269, 0.332, 6.617], [8.254, 7.881, 8.438], [9.392, 2.76, 10.272], [8.756, 3.938, 7.873], [3.432, 5.638, 8.321], [9.342, 2.672, 8.704], [5.756, 4.498, 12.853], [9.361, 9.532, 14.714], [6.816, 3.068, 10.527], [4.278, 9.003, 10.67], [5.179, 4.995, 10.293], [6.215, 3.582, 15.304], [1.658, 6.374, 10.204], [0.407, 1.832, 6.573], [3.043, 1.366, 8.291], [9.001, 9.326, 8.421], [4.945, 4.82, 6.191], [0.233, 7.231, 5.522], [3.948, 5.151, 17.106], [9.237, 6.753, 5.961], [3.541, 7.939, 9.683], [8.638, 3.799, 6.246], [2.546, 6.866, 8.946], [3.883, 5.871, 6.766], [1.753, 7.31, 6.048], [9.237, 5.426, 15.263], [8.182, 2.919, 11.33], [1.754, 1.516, 10.734], [9.83, 2.774, 5.746], [2.514, 5.866, 5.871], [5.71, 3.415, 8.219], [1.009, 4.721, 11.957], [5.093, 5.555, 11.786], [7.04, 8.724, 6.045], [2.87, 6.898, 19.182], [2.316, 1.363, 13.305], [8.46, 1.379, 8.227], [5.438, 3.478, 9.797], [0.085, 2.477, 12.73], [4.424, 7.41, 6.791], [6.967, 8.053, 11.111], [5.634, 8.903, 5.241], [6.394, 4.853, 14.322], [10.301, 4.06, 12.79], [9.16, 6.843, 7.584], [8.917, 5.226, 5.533], [1.877, 6.098, 11.819], [6.08, 6.864, 11.896], [3.354, 1.25, 6.722], [6.888, 8.104, 7.566], [7.862, 5.465, 14.387], [7.098, 3.296, 5.95], [4.581, 2.198, 6.211], [8.854, 0.055, 7.377], [1.575, 5.798, 16.035], [8.47, 1.763, 14.973], [1.863, 7.658, 7.668], [9.642, 6.886, 15.686], [3.812, 10.482, 10.291], [3.156, 1.372, 9.906], [8.114, 7.74, 5.298], [9.212, 1.502, 24.745], [1.495, 8.425, 19.495], [2.904, 5.022, 21.188], [6.403, 1.5, 24.795], [9.213, 5.005, 24.742], [0.05, 8.525, 20.994], [1.473, 3.251, 22.983], [3.968, 8.501, 24.746], [7.955, 10.186, 19.19], [10.36, 2.728, 18.66], [4.207, 10.279, 20.754], [0.007, 10.249, 24.371], [8.022, 1.497, 21.05], [4.072, 3.283, 20.571], [3.963, 1.507, 24.741], [5.324, 1.505, 20.911], [7.84, 1.502, 23.272], [7.399, 1.525, 17.286], [4.004, 6.75, 22.786], [0.268, 6.668, 19.288], [9.219, 8.503, 24.745], [1.952, 8.624, 17.404], [5.281, 4.991, 20.323], [3.96, 5.005, 24.746], [6.402, 5.0, 24.796], [3.998, 3.258, 22.786], [9.238, 3.077, 20.524], [5.257, 6.751, 24.372], [2.364, 1.702, 15.253], [2.592, 5.002, 23.27], [1.504, 1.405, 19.404], [6.403, 1.596, 15.583], [9.294, 6.885, 20.609], [6.723, 3.252, 22.982], [0.01, 6.751, 24.367], [10.3, 4.683, 14.265], [0.071, 1.51, 20.907], [5.337, 8.523, 20.848], [2.788, 1.44, 21.123], [9.249, 3.25, 22.788], [4.141, 6.673, 20.654], [9.356, 2.488, 16.784], [7.84, 5.002, 23.271], [6.654, 1.565, 19.333], [9.252, 10.25, 22.788], [1.153, 5.002, 24.793], [0.285, 10.19, 19.109], [9.474, 10.235, 20.665], [1.153, 1.5, 24.799], [6.409, 8.503, 24.797], [6.726, 10.25, 22.98], [5.252, 3.252, 24.369], [8.732, 4.988, 21.049], [8.03, 8.512, 21.117], [6.728, 6.753, 22.985], [5.26, 10.25, 24.37], [1.476, 10.252, 22.983], [4.003, 10.248, 22.789], [5.39, 10.292, 18.916], [9.253, 6.753, 22.785], [7.788, 3.262, 19.165], [2.595, 8.503, 23.272], [2.589, 1.502, 23.272], [5.057, 8.985, 16.521], [2.538, 3.174, 19.263], [1.479, 6.753, 22.978], [4.452, 1.224, 15.95], [0.003, 3.25, 24.372], [0.526, 2.193, 15.832], [7.844, 8.502, 23.273], [1.159, 8.5, 24.795], [2.829, 10.162, 19.304], [0.102, 0.037, 12.431], [7.971, 1.514, 12.143], [5.431, 7.13, 18.761], [8.661, 0.157, 13.439], [5.394, 8.493, 14.017], [1.727, 5.109, 18.266], [3.133, 3.599, 14.94], [5.201, 2.86, 18.78], [0.937, 8.114, 15.012], [6.686, 8.558, 19.165], [2.794, 8.5, 21.177], [3.348, 7.446, 14.998], [1.4, 7.125, 12.928], [3.517, 5.783, 12.191], [7.98, 7.014, 18.994], [2.273, 1.092, 17.384], [6.157, 4.845, 18.145], [6.623, 0.056, 14.301], [3.344, 5.532, 15.165], [2.484, 10.109, 15.273], [5.478, 6.097, 14.831], [7.635, 8.871, 12.333], [5.88, 8.932, 10.307], [8.973, 4.392, 16.53], [8.741, 4.142, 12.226], [3.503, 9.988, 17.086]]}, "structure_after_r2SCAN": {"cell_angstrom": [10.5, 10.5, 30.0], "elements": "Si O Si O O O O O O Si O O Si O O O Si O O O Si O O O Si O O O O O Si O Si Si Si Si Si Si O O O O O Si Si O O O Si O O Si O Si Si O O Si O Si O O O O Si O O O O O Si O O Hf O O O O O O O O Hf Hf O Hf O O Hf O O O O O O O O O Hf Hf Hf Hf Hf Hf Hf O Hf O O O O O Hf Hf Hf Hf O O O Hf O O O Hf O O O Hf O O O O O Hf Hf O O O O Hf O Hf O O O O O U La La O O La U O O O O O O La O U O O O O O O U", "tags": "00101001100001000111111100000101000011100011011011010110011001000110111021122122111211212121211222121211122111121121221122221122221212211212122111111111111111111111111111", "positions_angstrom": [[4.132, 8.754, 5.903], [2.688, 8.373, 5.201], [1.128, 1.207, 12.179], [7.721, 10.191, 6.264], [7.974, 7.393, 9.961], [3.812, 10.216, 6.511], [1.936, 1.716, 6.021], [4.193, 2.582, 10.277], [4.081, 8.732, 12.212], [5.612, 3.394, 6.615], [0.353, 2.418, 8.111], [10.269, 0.332, 6.617], [8.254, 7.881, 8.438], [9.405, 2.733, 10.271], [8.756, 3.938, 7.873], [3.432, 5.638, 8.321], [9.342, 2.672, 8.704], [5.769, 4.427, 12.813], [9.446, 9.497, 14.668], [6.827, 3.06, 10.508], [4.288, 8.991, 10.644], [5.195, 4.992, 10.269], [6.226, 3.456, 15.247], [1.677, 6.359, 10.215], [0.407, 1.832, 6.573], [3.043, 1.366, 8.291], [9.001, 9.326, 8.421], [4.945, 4.82, 6.191], [0.233, 7.231, 5.522], [4.013, 4.92, 17.01], [9.237, 6.753, 5.961], [3.542, 7.953, 9.648], [8.638, 3.799, 6.246], [2.546, 6.866, 8.946], [3.883, 5.871, 6.766], [1.753, 7.31, 6.048], [9.249, 5.274, 15.254], [8.18, 2.856, 11.312], [1.768, 1.477, 10.702], [9.83, 2.774, 5.746], [2.514, 5.866, 5.871], [5.71, 3.415, 8.219], [1.019, 4.62, 11.918], [5.099, 5.506, 11.773], [7.04, 8.724, 6.045], [2.97, 6.681, 19.068], [2.301, 1.158, 13.264], [8.46, 1.379, 8.227], [5.445, 3.469, 9.788], [0.112, 2.376, 12.726], [4.424, 7.41, 6.791], [6.977, 7.996, 11.103], [5.634, 8.903, 5.241], [6.417, 4.741, 14.283], [10.32, 3.961, 12.769], [9.16, 6.843, 7.584], [8.917, 5.226, 5.533], [1.876, 6.01, 11.809], [6.078, 6.821, 11.906], [3.354, 1.25, 6.722], [6.888, 8.104, 7.566], [7.884, 5.34, 14.366], [7.098, 3.296, 5.95], [4.581, 2.198, 6.211], [8.854, 0.055, 7.377], [1.636, 5.624, 16.024], [8.488, 1.664, 14.875], [1.863, 7.658, 7.668], [9.622, 6.726, 15.736], [3.876, 10.491, 10.285], [3.181, 1.363, 9.895], [8.114, 7.74, 5.298], [9.316, 1.263, 24.628], [1.584, 8.182, 19.414], [2.991, 4.787, 21.044], [6.507, 1.26, 24.678], [9.317, 4.765, 24.626], [0.134, 8.298, 20.895], [1.577, 3.012, 22.867], [4.072, 8.261, 24.629], [8.067, 9.942, 19.048], [10.519, 2.573, 18.581], [4.309, 10.056, 20.65], [0.111, 10.01, 24.255], [8.133, 1.266, 20.924], [4.207, 3.048, 20.468], [4.067, 1.268, 24.624], [5.441, 1.274, 20.815], [7.944, 1.262, 23.155], [7.446, 1.293, 17.169], [4.108, 6.511, 22.669], [0.367, 6.422, 19.224], [9.323, 8.263, 24.629], [2.004, 8.413, 17.31], [5.392, 4.769, 20.217], [4.064, 4.765, 24.63], [6.506, 4.761, 24.68], [4.102, 3.018, 22.669], [9.358, 2.853, 20.422], [5.361, 6.512, 24.255], [2.385, 1.545, 15.197], [2.696, 4.763, 23.153], [1.608, 1.18, 19.318], [6.427, 1.46, 15.498], [9.376, 6.648, 20.505], [6.827, 3.012, 22.866], [0.114, 6.512, 24.251], [10.331, 4.569, 14.254], [0.178, 1.284, 20.807], [5.462, 8.282, 20.703], [2.899, 1.184, 21.01], [9.353, 3.011, 22.672], [4.236, 6.436, 20.539], [9.377, 2.307, 16.769], [7.944, 4.762, 23.155], [6.769, 1.327, 19.238], [9.356, 10.01, 22.671], [1.258, 4.762, 24.676], [0.387, 9.963, 19.014], [9.571, 10.006, 20.554], [1.257, 1.261, 24.682], [6.513, 8.263, 24.681], [6.83, 10.011, 22.863], [5.356, 3.012, 24.253], [8.809, 4.751, 20.93], [8.105, 8.283, 20.961], [6.832, 6.513, 22.868], [5.364, 10.01, 24.253], [1.58, 10.012, 22.867], [4.107, 10.009, 22.672], [5.515, 10.073, 18.834], [9.357, 6.513, 22.669], [7.968, 2.992, 18.987], [2.699, 8.263, 23.155], [2.693, 1.262, 23.156], [5.177, 8.818, 16.477], [2.694, 2.906, 19.158], [1.583, 6.514, 22.861], [4.485, 1.043, 15.854], [0.107, 3.011, 24.255], [0.53, 1.973, 15.803], [7.949, 8.262, 23.156], [1.264, 8.26, 24.678], [2.938, 9.925, 19.18], [0.066, -0.042, 12.293], [7.946, 1.436, 12.082], [5.539, 6.894, 18.627], [8.694, 0.08, 13.366], [5.349, 8.407, 13.981], [1.811, 4.838, 18.251], [3.094, 3.419, 14.88], [5.348, 2.646, 18.691], [0.924, 7.959, 15.029], [6.78, 8.327, 19.028], [2.906, 8.272, 21.059], [3.35, 7.296, 14.978], [1.377, 6.986, 12.952], [3.522, 5.7, 12.192], [8.058, 6.76, 18.883], [2.341, 0.902, 17.295], [6.309, 4.624, 18.031], [6.674, -0.071, 14.234], [3.38, 5.369, 15.128], [2.572, 9.905, 15.202], [5.495, 5.973, 14.817], [7.68, 8.794, 12.319], [5.895, 8.892, 10.318], [8.971, 4.206, 16.491], [8.754, 4.051, 12.239], [3.556, 9.777, 16.997]]}, "run_times": ["melt and quench of 2 cells with the learned potential PET-MAD, 64 runs (170 atoms): 2,102 to 7,234 s each on 4 vCPUs (AMD EPYC, Intel Xeon).", "r²SCAN relaxation, 128 runs (170 atoms): 391 to 4,549 s each on 16 vCPUs (AMD EPYC, Intel Xeon).", "HSE06 single point, 4 runs (170 atoms): 601 to 2,364 s each on 16 vCPUs (AMD EPYC, Intel Xeon)."]}